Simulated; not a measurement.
{"formula": "PuBrF2", "space_group": "Cmcm", "property": "refractive index and optical absorption", "method": {"name": "r²SCAN by independent particles, moved to HSE06's gap, without excitons, local fields, phonons or spin–orbit coupling", "program": "dft", "known_error": "We have no test on magnets, and in our tests on 54 other crystals with direct gaps over 1.2 eV, it missed the refractive index measured below the gap by 3% on average."}, "notes": ["Spin–orbit coupling, which is left out, splits a partly filled f shell, and may change the gap and this spectrum markedly.", "The onsets share the error of HSE06's gap. We have no test on such magnets, and in our tests on four magnetic dioxides of actinides HSE06 missed the measured gap by 0.3 eV on average.", "Coordinates of k are in the reciprocal axes of the conventional cell.", "The remaining notes are on the crystal's structure and ground state.", "A partly filled 5f shell has several states in r²SCAN, and a calculation can end in one that is up to 0.1 eV per atom above the lowest, with another gap and another ranking of the magnetic orders.", "r²SCAN puts the filled 5f levels of plutonium too high and the empty ones too low, so the real gap may be much wider than r²SCAN's, as it was by 1.5 to 2 eV in our tests of three dioxides.", "r²SCAN can choose the wrong magnetic order, or give one to a crystal that really has none."], "caution": "Some of these results are doubtful; see the notes after them.", "values": {"refractive_index_at_long_wavelengths": 1.81, "electronic_permittivity": 3.28, "refractive_index_at_589_nm": 1.85, "refractive_index_at_589_nm_by_polarisation": {"along a": 1.82, "along b": 1.97, "along c": 1.74}, "birefringence_at_long_wavelengths": 0.195, "birefringence_at_589_nm": 0.229, "abbe_number": 26, "onset_of_direct_absorption_at_1_per_μm_eV": 3.46, "onset_above_band_gap_eV": 0.11, "onset_of_direct_absorption_at_10_per_μm_eV": 3.47, "direct_absorption_at_589_nm_per_μm": 0, "efficiency_of_an_ideal_solar_cell_0.5_μm_thick_by_direct_absorption_percent": 1.4}, "structure": {"cell": {"a": 3.963, "b": 10.802, "c": 7.172}, "sites": [["Pu", "4c", 0, 0.2306, 0.25], ["Br", "4c", 0, 0.9529, 0.25], ["F", "8f", 0, 0.3106, 0.5699]], "relaxed_in": "r²SCAN", "starting_structure": "a calculated one from the Alexandria database"}, "ground_state": {"method": "r²SCAN", "program": "dft", "energy_above_hull_meV_per_atom": 17, "magnetic_order": "ferromagnetic", "kind_of_order_is_decided_in_this_method": false}, "notes_on_the_results": {"notes": ["Every transition is moved up by 2.73 eV, which makes the least direct gap 3.46 eV, as in HSE06. The band gap in HSE06 is 3.35 eV, and without phonons nothing is absorbed between the two.", "The transition across r²SCAN's least direct gap, at a point near k = (0.2, 0.34, 0.04), is forbidden or nearly so: its Kane energy 2|p|²/m is under 0.01 eV. No transition at that point up to 3.0 eV higher has a mean Kane energy of 1 eV. But absorption is strong just above that gap, so the transition across the least direct gap doesn't describe the edge.", "Up to 10 eV, the mean ε₂, smoothed by 0.1 eV, has peaks of 1.6 at 3.5 eV, 0.25 at 4.5 eV, 1.4 at 6.9 eV and 1.8 at 8.2 eV.", "The shift exceeds the gap that it corrects, so the strength of the absorption near the edge is uncertain. Where that absorption is strong, the index is uncertain too, even at long wavelengths. In a magnet one shift for all transitions is crude, and those within an ion's own shell, which colour many such crystals, are missing. Its magnetic order, with its orbitals, has less symmetry than the given structure, and so adds to any difference between polarisations. Domains, or warmth, would average that part out. With Pu, spin–orbit coupling could lower the edge by anything from almost nothing to about 1.2 eV, and no value from this spectrum is corrected for that. If p, d or f levels of Pu form a band edge, spin–orbit coupling mixes them, which can brighten a weak or forbidden transition, though not one that parity forbids. r²SCAN misplaces the f levels of Pu, so the transitions from or to them are unreliable.", "The order of its spins splits polarisations that the given structure makes alike, so the spread of the onsets is unsure, and the birefringence may owe something to that order.", "The remaining notes are on the crystal's structure and ground state.", "The ground state's moments on plutonium are the spins alone, without the orbital moments that spin–orbit coupling brings. The real moments on plutonium, and their order, may be quite different, or they may vanish.", "The magnetic order is undecided, since an order that lay near or below parallel spins in rougher runs has no final run on this structure.", "A distortion to a lower symmetry shifts atoms by up to 0.08 Å, which is averaged out in the structure that is given."]}, "run_times": {"this_property": ["HSE06 single point with band energies, 2 runs (8 atoms, 48 k-points, bands at 7 k-points, spin-polarised): 1.9 to 2.5 min each on 16 vCPUs (AMD EPYC).", "PBEsol+U single point, 3 runs (8 atoms, 24 k-points, spin-polarised): 17 to 58 s each on 4 vCPUs (Intel Xeon), summing to 1.7 min.", "PBEsol+U search for the lowest filling of the orbitals (8 atoms, 24 k-points, spin-polarised, light settings): 1.9 min on 4 vCPUs (Intel Xeon).", "r²SCAN single point with independent-particle optics, 2 runs (8 atoms, 264 k-points, spin-polarised): 70 s (1 k-point for the optics, 36 empty bands) and 4.7 min (55 empty bands, k·p interpolation between the k-points) on 16 vCPUs (Intel Xeon).", "Together these used 3.0 vCPU-hours."]}}